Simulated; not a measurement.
{"formula": "CoPt2Cu", "space_group": "P4/mmm", "property": "magnetic ground state among collinear orders", "method": {"name": "r²SCAN", "program": "dft", "known_error": "On metals of V to Ni other than oxides and halides in our tests, it told rightly whether a magnet has a net moment or is an antiferromagnet in 82 of 96, made strong magnets' net moments 14% too large on average, and gave moments to 13 of 22 that have no magnetic order. Its competing phases and elements may have used any of our builds. Put on one zero, their energies agreed within 0.13 meV per atom in nine of ten, but about one magnetic run in fifty ended in another state."}, "notes": ["The moments are spins alone, and a site's is that within a sphere whose radius is about 0.4 of its atom's shortest bond.", "The values with spin–orbit coupling rest on a further run, with no atom moved and the spins started along c. All the others leave it out.", "Moments that are too large can reverse the polarisation's sign, as they do in iron.", "In our tests r²SCAN made most magnetic metals' net moments too large, a few by over half. A weak moment can be several times too large, and even a large one may not be real."], "caution": "Some of these results are doubtful; see the notes after them.", "structure": {"cell": {"a": 2.722, "c": 7.23}, "sites": [["Co", "1a", 0, 0, 0], ["Pt", "2h", 0.5, 0.5, 0.247], ["Cu", "1b", 0, 0, 0.5]], "relaxed_in": "r²SCAN", "starting_structure": "a calculated one from the Alexandria database"}, "values": {"magnetic_order": "ferromagnetic", "kind_of_order_is_decided_in_this_method": true, "net_moment_μB_per_formula_unit": 2.66, "magnetisation_T": 0.58, "site_moments_μB": {"Co": 2.23, "Pt": 0.28, "Cu": 0.03}, "spin_polarisation_at_fermi_level_percent": -49, "with_spin_orbit": {"sizes_of_spin_moments_μB": {"Co": 2.22, "Pt": 0.27}, "net_spin_moment_μB_per_formula_unit": 2.64}, "without_it_on_the_same_k_points": {"sizes_of_spin_moments_μB": {"Co": 2.23, "Pt": 0.27}, "net_spin_moment_μB_per_formula_unit": 2.66}, "list_of_orders": [{"order": "parallel spins", "energy_meV_per_magnetic_atom": 0}, {"order": "spins opposed in none of the Co–Co pairs at 2.72 Å and half at 7.22 Å", "energy_meV_per_magnetic_atom": 19.3}, {"order": "spins opposed in none of the Co–Co pairs at 2.72 Å and all at 7.22 Å", "energy_meV_per_magnetic_atom": 34}, {"order": "spins opposed in all of the Co–Co pairs at 2.72 Å and none at 7.22 Å", "energy_meV_per_magnetic_atom": 86}]}, "ground_state": {"method": "r²SCAN", "program": "dft", "energy_above_hull_meV_per_atom": 0}, "notes_on_the_results": {"notes": ["By their coarse meshes of k-points, the list's energies can be several meV off.", "The polarisation is averaged over about 0.1 eV, and is negative since it favours the minority spin.", "This is the lowest state found from 11 collinear starts. The list's distances and energies, per Co, are from rougher runs with fewer k-points, on the structure relaxed from parallel spins. With the full k-points, and relaxed only where that promised a gain, the best other state of short period (spins opposed in none of the pairs at 2.72 Å and all at 7.22 Å) lies 31 meV per Co higher. An order that turns over less often, as with two layers up and two down, or unevenly, as with one spin in four, lies closer to parallel spins, at +17.6 meV per Co with the full k-points, but isn't counted as the best other state. The list leaves out further states, from +91 up."]}}